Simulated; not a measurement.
{"fragment": "CH3", "formula": "CH3", "face": "C54-TiSi₂(111)", "about": "Part of a network of reactions for the thermal atomic layer deposition of TiSi2 on itself. The slab was cut from the crystal at rev-vdW-DF2's lattice (a = 4.805, b = 8.267, c = 8.541 Å), and is 6.9 Å thick, with its lowest 42% of atoms held and Si outermost. In rev-vdW-DF2 it had the lowest surface energy of 26 endings of 9 low-index faces that aren't polar, each in its smallest cell, at chemical potentials midway between those of the film's equilibria with its two neighbouring solids. In rev-vdW-DF2's tests of this slab with Cl, CO and an adatom, a finer k-mesh than the energies' moved an energy of adsorption by up to 0.01 eV (1.1%), a wider cell (where the site was the same) by 0.006 eV (0.5%), and more held layers by 0.04 eV (3.5%), where the percentages are of those energies' mean size. The film is taken to be this form of the crystal, though it may grow in another, or be amorphous.", "method": "Plane-wave PAW DFT. rev-vdW-DF2 made the structures and vibrations, from starts that learned potentials proposed, and r²SCAN+rVV10, optB88-vdW and RPBE are single points on those structures. optB88-vdW is close kin to rev-vdW-DF2, so their agreement shows little, and RPBE has no dispersion, so it binds large fragments too weakly. A star marks what is adsorbed. Each fragment is alone in its cell on a clean face, where a film that grows is crowded and rough. Energies are electronic, with no zero-point energy unless they say so. The slab is Ti24Si48, with its lowest 30 atoms held, in a cell of 1.36 nm² by 22.5 Å, with a dipole correction. Its k-mesh is 2×2 shifted for structures and 3×3 for energies, which are extrapolated from a Gaussian smearing of 0.2 eV. Each energy had a search for lower electronic states. rev-vdW-DF2's also tested for a magnet, and the other methods have spin only where it found one. Free molecules and solids were relaxed in rev-vdW-DF2 too, in cells and meshes of their own, and each method has one cutoff for them and the slab. Atoms count as bonded within 1.22 times the sum of their covalent radii plus 0.1 Å, and hollows of different stacking aren't told apart. Wavenumbers are with the slab held still, so by the reduced mass the stretch of a bond to one of its atoms is too low, by up to about half where that atom is much the lighter.", "search": "The learned potential PET-MAD relaxed 32 starts, which were made by docking it at random sites. It then tried 16 changes to the lowest. Another learned potential relaxed 96 more starts. DFT relaxed 5 of the proposed structures.", "known_errors": ["Against 9 binding energies of H, O and small molecules on Ru, Rh and Ir, derived from measurements, the mean absolute error was 0.33 eV (29% of the mean size) in rev-vdW-DF2, 0.49 (43%) in r²SCAN+rVV10, 0.33 (29%) in optB88-vdW and 0.29 (25%) in RPBE. In rev-vdW-DF2, all of them were too strong. RPBE's error is mostly that of NH₃ and two alkanes, which it binds too weakly or not at all. In rev-vdW-DF2, 7 differences between them of over 0.2 eV (0.61 on average) were 25% off, and 100% had the right sign. So rev-vdW-DF2 missed our pass mark (0.2 eV and 25%, with differences under 50% off and 85% right in sign). Trends between faces are barely tested. No measured case had a halogen, a precursor or a large ligand, or was on Mo or a compound.", "A random 75 early fragments were searched again, about three times as hard and from another seed. In rev-vdW-DF2 that found a state over 0.1 eV lower (3% of a mean formation energy) in 6 of them, by at most 0.8 eV. The larger ones among them had had about 50 to 65 starts on PET-MAD, where later ones have 112."], "adsorption_energy_eV": {"reaction": "CH3(g) → CH3*", "unpaired_electrons_in_the_gas": 1, "rev-vdW-DF2": -2.18, "r²SCAN+rVV10": -2.09, "optB88-vdW": -2.11, "RPBE": -1.72, "range": "0.46 eV, 23% of their mean size (0.09 eV without RPBE)", "signs": "agree"}, "formation_energy_eV": {"reaction": "CH4(g) → CH3* + 0.5 H2(g)", "rev-vdW-DF2": 0.28, "r²SCAN+rVV10": 0.26, "optB88-vdW": 0.3, "RPBE": 0.65, "range": "0.39 eV, 105% of their mean size (0.04 eV without RPBE)", "signs": "agree"}, "desorption": {"about": "Whole, by detailed balance with an ideal gas, assuming that every collision sticks with no barrier, on 15 sites a nm². It may react sooner. The adsorbate's atoms vibrate harmonically on a rigid slab, with imaginary modes and those under 50 cm⁻¹ raised to that, which understates the entropy of what is loosely bound.", "°C": [200, 300, 400], "rev-vdW-DF2_zero_point_change_on_adsorbing_eV": 0.15, "free_energy_of_adsorption_at_10_Pa_eV": {"rev-vdW-DF2": [-0.93, -0.68, -0.44], "r²SCAN+rVV10": [-0.83, -0.59, -0.35], "optB88-vdW": [-0.86, -0.62, -0.38], "RPBE": [-0.46, -0.22, 0.02]}, "log10_rate_constant_per_s": {"rev-vdW-DF2": [-5.5, -1.7, 0.9], "r²SCAN+rVV10": [-4.5, -0.9, 1.6], "optB88-vdW": [-4.8, -1.2, 1.4], "RPBE": [-0.6, 2.3, 4.4], "range": [4.9, 4.0, 3.5], "range_without_RPBE": [1.0, 0.8, 0.7]}}, "in_rev-vdW-DF2": {"bonded": "C to 1 Si", "bonds_to_the_slab_Å": {"C1–Si(s)": [1.91]}, "own_bonds_Å": {"C1–H2": 1.1, "C1–H3": 1.1, "C1–H4": 1.12}, "bader_charge_e": -0.66, "bader_charges_e": {"C1": -0.73, "H2": 0.04, "H3": 0.04, "H4": -0.02}, "work_function_eV": {"clean": 4.68, "with_it": 4.45}, "largest_move_of_a_slab_atom_Å": 0.24, "wavenumbers_cm-1": "117 152 251 501 704 727 1252 1323 1396 2717 2955 3027", "poses_and_their_eV_above_it_on_the_structures_mesh": [["C to 1 Si", 0.0], ["C to 1 Si", 0.05], ["C to 1 Si", 0.11]], "structure_Å": "C1 0.00 0.00 1.50; H2 0.55 -0.68 2.17; H3 -0.84 0.48 2.02; H4 0.73 0.82 1.26; Si(s) -0.67 -1.05 0.04"}, "run_times": ["a search for a fragment's poses with the learned potential PET-MAD (76 atoms): 107 s on 16 vCPUs (AMD EPYC).", "relaxations with a learned potential, and not DFT (76 atoms): 10 s on one shared H100.", "rev-vdW-DF2 relaxation of a slab, 6 runs (72 to 76 atoms): 25 to 221 s each on 16 vCPUs (AMD EPYC).", "rev-vdW-DF2 single point on a slab, with a search for lower electronic states, 3 runs (72 to 76 atoms): 15 to 356 s each on 16 vCPUs (AMD EPYC).", "r²SCAN+rVV10 single point on a slab, with a search for lower electronic states, 2 runs (72 to 76 atoms): 68 to 145 s each on 16 vCPUs (AMD EPYC).", "optB88-vdW single point on a slab, with a search for lower electronic states, 2 runs (72 to 76 atoms): 23 to 44 s each on 16 vCPUs (AMD EPYC).", "RPBE single point on a slab, with a search for lower electronic states, 2 runs (72 to 76 atoms): 31 to 49 s each on 16 vCPUs (AMD EPYC).", "rev-vdW-DF2 force constants of an adsorbate by finite differences in the DFT code (76 atoms): 436 s on 16 vCPUs (AMD EPYC)."]}